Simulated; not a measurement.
{"formula": "Ti4NbAl3", "space_group": "P4/mmm", "property": "optical response and colour of a metal", "method": {"name": "r²SCAN", "program": "dft", "known_error": "In our tests on 21 metals, its reflectance near 633 nm missed the measured one by 4 percentage points in the median, but by 19 to 28 in copper, TiN and AuAl₂, and in an earlier test by 38 in VN."}, "notes": ["The spectrum is that of independent particles, without local fields or spin–orbit coupling. The free electrons' damping isn't calculated, but taken as 0.1 eV. The transitions between bands are smeared by 0.1 eV, and their lifetimes, which would smooth peaks and dips, are left out.", "A reflectance is a flat surface's at normal incidence, and the colour is that of its mirror reflection in daylight. They and ε are means over polarisations. The film is free-standing and has that mean ε, and the sunlight is AM1.5G. The sphere is far smaller than the wavelength, and a value for a range is a mean over photon energy.", "The lowest plasmon is taken as the first energy at which ε₁ rises through zero with an ε₂ under 2, or under 5 if that zero is sharp. The strongest peak of energy loss can lie far higher. Over 8 eV ε₁ often grazes zero, so the plasmon can be many eV wide, and another zero could have counted. Its energy hasn't been tested against measurement."], "structure": {"cell": {"a": 4.327, "c": 7}, "sites": [["Ti", "4i", 0, 0.5, 0.2473], ["Nb", "1a", 0, 0, 0], ["Al", "1b", 0, 0, 0.5], ["Al", "1c", 0.5, 0.5, 0], ["Al", "1d", 0.5, 0.5, 0.5]], "relaxed_in": "r²SCAN", "starting_structure": "a calculated one from the Alexandria database"}, "values": {"unscreened_plasma_energy_of_free_electrons_eV": 2.19, "least_unscreened_plasma_energy_over_polarisations_eV": 1.66, "polarisation_of_plasmon_and_onset": "across c", "lowest_plasmon_eV": 16.83, "interband_onset_eV": null, "reflectance_percent": {"450 nm": 55, "550 nm": 59, "633 nm": 60, "650 nm": 59}, "permittivity_at_633_nm": {"ε1": 0.84, "ε2": 31}, "interband_ε2": {"0.5 eV": 54, "0.75 eV": 39, "1 eV": 39, "1.25 eV": 43, "1.5 eV": 36, "2 eV": 31, "3 eV": 18, "5 eV": 8.3}, "colour_CIELAB": {"L*": 81, "a*": 1, "b*": 4, "C*": 4}, "sunlight_absorbed_by_an_opaque_piece_percent": 41, "daylight_through_a_10_nm_film_percent": 18, "width_of_hyperbolic_range_eV": 0.0, "absorption_of_a_small_sphere_in_water_um2_per_um3": {"400 to 700 nm": 12, "700 to 1350 nm": 3.5}, "mean_interband_ε2_from_800_to_2500_nm": 41}, "ground_state": {"method": "r²SCAN", "program": "dft", "energy_above_hull_meV_per_atom": 25, "magnetic_order": "none"}, "notes_on_the_results": {"notes": ["The free electrons' plasma energy is 2.19 eV (2.4 across c and 1.7 along c). The plasmon is given for light polarised across c, where the crystal conducts best. That polarisation's ε₁ first rises through zero at 0.38 eV, but with an ε₂ of 76 that is too damped to count as a plasmon. The lowest zero that is sharp, or has little loss, is the plasmon at 16.83 eV.", "For light polarised across c, the ε₂ of the transitions between bands is already over 1 at 0.3 eV, the lowest energy that is looked at, so no onset is given. A clear window, in which it stays under 1 just above the plasmon, is looked for only where the plasmon lies under 5 eV.", "At 633 nm, by axis, ε is 1.6 + 33i across c and −0.57 + 26i along c. Depending on the polarisation, it reflects 61% across c and 58% along c, a contrast of 3 points.", "The absorption of a small sphere of it in water has no strong, clear peak between 0.5 and 5 eV, but rises to 56 μm² per μm³ by 5 eV. The sphere's plasmon needs ε₁ near −3.5 and a small ε₂.", "From 2.05 eV to 2.82 eV, ε₁ is negative for one polarisation and positive for another, and that is the widest of several such stretches. But to count as hyperbolic it has to be larger in size than ε₂ in both, and no such range is 0.05 eV wide. Within that stretch it comes nearest at 2.53 eV, where ε is −2.9 + 18i across c and 2.9 + 19i along c."]}, "run_times": {"this_property": ["r²SCAN single point with independent-particle optics (8 atoms, 490 k-points, 245-point k-mesh for the optics, 101 bands, k·p interpolation between the k-points): 50 s on 4 vCPUs (AMD EPYC)."]}}